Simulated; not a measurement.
{"material": "amorphous B₄₉Ge₃₉Si₁₂ oxide", "family": "silicate glasses and oxynitrides", "design": {"base": "B", "second": "Ge", "second_percent": 39, "third": "Si", "third_percent": 12, "fourth": null, "fourth_percent": 0, "nitrogen": 0}, "nominal_atomic_percent": {"B": 17.79, "Ge": 14.16, "O": 63.7, "Si": 4.36}, "method": "One cell of this glass, which learned potentials quenched from the melt and DFT then relaxed. One cell's values scatter about the glass's. Springs kept the hot anions from pairing. So fast a quench leaves more disorder than a real glass has, and the composition may really crystallise or unmix. VASP then calculated the cells in r²SCAN+rVV10 at one k-point, without spin. A cell counts as relaxed if no force is over 0.15 eV/Å. A learned potential proposes how the ions follow a strain or a field, and directions in which it slides are pinned. That can leave one cell's modulus a fifth too high. The moduli are Voigt's averages, an upper bound. Neighbours are counted within 1.32 times the cation's usual distance to its three nearest anions, and their means are over the cations. The mean bond length averages each kind of bond's median. The formation energy is from the elements' crystals and molecules, whose runs had their own cutoff and k-meshes, with no correction. The electrons' responses are plain r²SCAN's. The spectrum is of independent electrons on a finer mesh, with the empty bands raised by HSE06's shift. Tauc's line is fitted where α is 30,000 to 200,000 per cm, and no gap is given where it ends well below the cells' lowest transitions. The index is at 633 nm, from ε∞ in a finite field, with that spectrum's dispersion.", "check_against_measurements": {"summary": "Against measurements on dense films and bulk glasses of oxides and oxynitrides, this method's mean error, and its root-mean-square error in a change, were: density 1% low and 5% (45 cases); Young's modulus 18% low and 21% (29 cases); index 1% high and 3% (34 cases); dielectric constant κ 3% low and 37% (76 cases); Tauc gap 13% low and 23% (31 cases, and 1 with no value). Over amorphous materials of all sorts, they were 1% high and 2% for 50 bond lengths, and 1% high and 13% for 53 coordination numbers. No formation energy or thermal conductivity was compared.", "properties": {"density": {"bar": "met", "least_change_taken_as_resolved": "12%"}, "Young's modulus": {"bar": "missed, with an error in a change of 21% (23% among films), against a bar of 11% and 64% for predicting no change", "least_change_taken_as_resolved": "26%"}, "refractive index": {"bar": "missed, with an error in a change of 4.1% among films, against a bar of 3.5% and 19% for predicting no change", "least_change_taken_as_resolved": "7%"}, "dielectric constant κ": {"bar": "missed, with an error in a change of 37% (45% among films), against a bar of 15% and 90% for predicting no change", "least_change_taken_as_resolved": "57%"}, "Tauc gap": {"bar": "missed, with an error in a change of 23%, against a bar of 9% and 39% for predicting no change", "least_change_taken_as_resolved": "26%"}, "mean bond length": {"bar": "missed, with an error in a change of 2.7% among films, against a bar of 2% and 22% for predicting no change", "least_change_taken_as_resolved": "4%"}, "mean coordination number": {"bar": "missed, with an error in a change of 13% (15% among films), against a bar of 10% and 69% for predicting no change", "least_change_taken_as_resolved": "17%"}}}, "atoms_in_the_cell": {"B": 18, "Ge": 15, "O": 65, "Si": 4}, "density_g_per_cm3": 2.784, "youngs_modulus_gpa": 33.142, "mean_coordination": 3.541, "mean_bond_length_angstrom": 1.58, "formation_energy_ev_per_atom": -2.19, "static_dielectric_constant": 4.498, "refractive_index": 1.536, "tauc_gap_ev": 5.941, "bulk_modulus_gpa": 20.106, "shear_modulus_gpa": 13.524, "electronic_dielectric_constant": 2.326, "hse06_gap_between_levels_at_gamma_ev": 5.018, "failures": [], "structure_from_the_learned_potential": {"cubic_cell_side_angstrom": 11.44, "positions_angstrom": {"B": [[8.132, 0.964, 7.841], [7.278, 11.147, 4.241], [11.352, 7.41, 5.3], [4.766, 10.155, 8.87], [3.529, 5.63, 2.89], [0.556, 0.641, 7.835], [0.903, 2.263, 11.179], [4.491, 2.393, 2.333], [7.239, 3.937, 4.591], [3.908, 2.57, 9.23], [9.617, 7.034, 11.133], [2.724, 8.735, 4.417], [9.703, 6.925, 6.952], [9.439, 9.358, 0.76], [6.814, 10.146, 7.279], [5.736, 10.112, 2.597], [0.201, 7.187, 0.843], [2.878, 0.224, 8.807]], "Ge": [[1.982, 3.594, 1.899], [8.802, 5.169, 8.962], [6.31, 6.236, 3.008], [2.531, 6.303, 5.376], [10.395, 0.671, 0.714], [4.778, 0.447, 4.316], [4.48, 9.409, 0.149], [7.161, 7.642, 5.778], [4.455, 6.43, 10.502], [10.765, 8.647, 2.898], [11.327, 1.81, 3.414], [8.818, 1.668, 5.14], [1.868, 0.071, 5.206], [1.978, 9.071, 1.702], [10.034, 2.098, 9.512]], "O": [[3.84, 6.146, 8.907], [9.462, 6.62, 8.271], [10.174, 0.94, 2.425], [9.889, 10.487, 0.177], [5.019, 2.72, 1.121], [9.806, 3.834, 8.986], [3.075, 3.499, 8.649], [0.267, 2.627, 10.073], [5.252, 10.021, 10.153], [3.798, 7.834, 11.238], [9.311, 9.2, 2.124], [10.646, 8.358, 4.597], [10.775, 1.088, 8.176], [4.925, 4.418, 7.172], [0.933, 6.698, 4.75], [1.293, 0.841, 3.767], [7.237, 4.353, 5.898], [7.158, 4.942, 8.47], [1.548, 0.425, 8.749], [3.44, 5.352, 4.238], [6.185, 6.77, 10.574], [10.476, 2.146, 4.898], [5.564, 9.925, 7.797], [6.082, 6.651, 6.71], [5.043, 2.946, 9.916], [8.656, 6.001, 10.711], [3.746, 1.233, 9.119], [3.431, 10.423, 8.653], [1.892, 3.128, 0.23], [0.66, 1.094, 0.47], [5.711, 9.443, 1.398], [4.226, 4.947, 11.376], [2.041, 9.825, 4.829], [7.29, 9.277, 6.301], [6.962, 10.43, 3.113], [6.77, 4.315, 11.412], [9.115, 8.251, 11.391], [8.402, 1.424, 9.065], [7.875, 2.817, 4.198], [8.332, 1.816, 6.778], [6.301, 0.164, 5.118], [0.466, 3.323, 2.727], [7.324, 6.41, 1.573], [0.537, 9.817, 2.371], [2.461, 5.406, 6.855], [10.991, 7.175, 6.599], [3.234, 2.694, 2.738], [0.769, 0.312, 6.501], [2.508, 5.27, 2.043], [8.741, 6.914, 5.981], [1.317, 7.885, 0.557], [6.709, 7.555, 4.082], [7.611, 11.141, 7.675], [3.267, 7.899, 5.38], [3.51, 0.68, 5.472], [4.676, 6.205, 2.376], [8.565, 0.058, 4.473], [2.77, 8.312, 3.095], [10.889, 6.617, 11.257], [5.273, 1.694, 3.199], [4.573, 10.48, 3.248], [9.504, 1.8, 11.221], [11.11, 7.107, 2.104], [3.012, 10.148, 0.8], [6.583, 4.642, 3.616]], "Si": [[3.558, 4.871, 7.927], [7.152, 5.879, 0.065], [5.26, 3.694, 11.317], [6.378, 5.084, 7.047]]}}, "structure_relaxed_by_dft": {"cubic_cell_side_angstrom": 11.327, "positions_angstrom": {"B": [[8.022, 1.04, 7.8], [7.266, 11.003, 4.305], [11.223, 7.557, 5.288], [4.766, 9.972, 8.823], [3.425, 5.708, 2.799], [0.447, 0.483, 7.773], [0.965, 2.205, 11.039], [4.463, 2.346, 2.292], [7.091, 3.862, 4.449], [3.763, 2.455, 9.112], [9.532, 6.928, 10.989], [2.699, 8.694, 4.324], [9.662, 6.934, 6.937], [9.346, 9.281, 0.659], [6.787, 10.068, 7.211], [5.719, 9.915, 2.688], [0.207, 7.156, 0.834], [2.756, 0.04, 8.791]], "Ge": [[1.984, 3.664, 1.817], [8.751, 5.075, 8.843], [6.219, 6.164, 2.945], [2.479, 6.322, 5.32], [10.34, 0.662, 0.731], [4.746, 0.404, 4.36], [4.502, 9.264, 0.198], [7.145, 7.561, 5.733], [4.369, 6.281, 10.462], [10.645, 8.685, 2.848], [11.24, 1.881, 3.379], [8.739, 1.697, 5.113], [1.829, 0.097, 5.173], [1.943, 9.072, 1.624], [9.938, 2.052, 9.432]], "O": [[3.722, 5.99, 8.883], [9.449, 6.549, 8.238], [10.094, 0.936, 2.441], [9.827, 10.409, 0.085], [5.008, 2.494, 1.047], [9.819, 3.787, 8.878], [2.969, 3.368, 8.461], [0.353, 2.467, 9.889], [5.309, 9.829, 10.086], [3.756, 7.709, 11.2], [9.185, 9.143, 2.023], [10.492, 8.467, 4.555], [10.553, 0.919, 8.144], [4.845, 4.369, 7.069], [0.886, 6.799, 4.739], [1.36, 0.971, 3.752], [7.118, 4.353, 5.73], [7.121, 4.819, 8.33], [1.415, 0.1, 8.655], [3.32, 5.373, 4.135], [6.103, 6.622, 10.436], [10.374, 2.263, 4.851], [5.537, 9.818, 7.716], [6.034, 6.616, 6.685], [4.926, 2.86, 9.741], [8.577, 5.888, 10.577], [3.523, 1.125, 9.127], [3.412, 10.174, 8.663], [1.928, 3.12, 0.166], [0.726, 1.079, 0.514], [5.696, 9.249, 1.484], [4.218, 4.793, 0.029], [1.952, 9.749, 4.743], [7.308, 9.202, 6.244], [6.943, 10.243, 3.208], [6.738, 4.158, 11.237], [9.05, 8.167, 11.181], [8.245, 1.513, 9.036], [7.75, 2.74, 4.093], [8.234, 1.913, 6.743], [6.283, 0.19, 5.154], [0.455, 3.374, 2.627], [7.263, 6.287, 1.526], [0.515, 9.868, 2.285], [2.394, 5.376, 6.765], [10.898, 7.391, 6.614], [3.275, 2.864, 2.69], [0.663, 0.333, 6.407], [2.399, 5.375, 1.934], [8.706, 6.791, 5.958], [1.249, 7.929, 0.458], [6.703, 7.438, 4.038], [7.541, 11.096, 7.609], [3.292, 7.885, 5.288], [3.479, 0.639, 5.526], [4.592, 6.27, 2.318], [8.555, 0.042, 4.531], [2.704, 8.259, 3.005], [10.784, 6.488, 11.191], [5.175, 1.618, 3.196], [4.549, 10.282, 3.344], [9.468, 1.855, 11.169], [11.051, 7.125, 2.119], [3.059, 10.117, 0.769], [6.389, 4.517, 3.465]], "Si": [[3.466, 4.778, 7.826], [7.083, 5.732, 0.031], [5.227, 3.522, 11.169], [6.3, 5.024, 6.938]]}}, "run_times": ["melt and quench on the learned potential PET-MAD-S 1.6 (with VASP's single points, to correct its pressure), 6 runs (99 to 102 atoms): 7,743 to 10,690 s each on 4 vCPUs (AMD EPYC).", "r²SCAN+rVV10 relaxation in VASP, 6 runs (99 to 102 atoms): 520 to 2,666 s each on 16 vCPUs (AMD EPYC, Intel Xeon).", "r²SCAN response to a field in VASP, 4 runs (99 to 102 atoms): 1,178 to 3,291 s each on 16 vCPUs (AMD EPYC, Intel Xeon).", "r²SCAN response to a field in VASP (again, by damped steps, as the Born charges had missed their sum rule) (99 atoms): 3,866 s on 16 vCPUs (AMD EPYC).", "r²SCAN+rVV10 force constants in VASP, 4 runs (99 to 102 atoms): 1,323 to 1,809 s each on 16 vCPUs (AMD EPYC).", "r²SCAN+rVV10 elastic constants in VASP, 6 runs (99 to 102 atoms): 1,653 to 2,664 s each on 16 vCPUs (AMD EPYC, Intel Xeon).", "HSE06 levels in VASP, 4 runs (99 to 102 atoms): 159 to 338 s each on 16 vCPUs (AMD EPYC, Intel Xeon).", "r²SCAN optical spectrum in VASP, 4 runs (99 to 102 atoms): 500 to 818 s each on 16 vCPUs (AMD EPYC, Intel Xeon)."]}